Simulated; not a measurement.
{"formula": "YbNbF7", "space_group": "P2_1/m", "property": "orbital make-up of the electronic states", "method": {"name": "r²SCAN, with Löwdin's projections of the states", "program": "our DFT code", "known_error": "In our tests on 61 crystals, our DFT code and VASP agreed within 0.05 eV on a centre and 1 point on a share nine times in ten, but another choice of orbitals often changes a share by 10 to 60% of itself, and typically moves a centre by 0.1 eV, or by 0.3 for an early metal's d and 0.7 for a metal's p."}, "notes": ["Our DFT code projects the states on free atoms' orbitals, made orthogonal by Löwdin's method, and our own script averages over energy, so counts and shares are approximate.", "A shell's centre is the mean energy of the middle 80% of its filled states, over all its element's atoms, and its marks are the means around their 10% and 90% points. Its count includes its share of the bonds, so a formally empty shell has one too.", "What a shell has below the lowest energy that is counted, as in the 2s bands of N, O and F, is left out, so its count can be short.", "Energies are from the Fermi level, and states are counted down to −12 eV. A shell may have gaps between its marks, so its centre is a mean and needn't be a level. Weight in a distant band can pull a mark far out, and the centre too.", "Densities of states are of both spins, and are converged to about 5%, except beside narrow peaks and in dips. Those at the Fermi level are averaged over about 0.1 eV, so beside a steep edge they take in its tail.", "The rest of the states lies in shells that aren't named, such as most elements' outer s, or in no orbital, as between the atoms. Most metals' empty p shells aren't projected on, so their neighbours' counts and shares take in part of that weight.", "The d shell of Yb is wide enough to take in part of the neighbours' states, so its weight in the filled states and at the Fermi level can be too high.", "These states are calculated without spin–orbit coupling, which would split Yb 4f.", "The remaining notes are on the crystal's structure and ground state.", "r²SCAN binds trivalent Yb too weakly, by about 0.6 eV for each Yb atom beyond its usual error, and divalent YbCl₂ by 0.4, in our tests against measurement. It also puts Yb's filled 4f levels too high, which narrows the gap of a compound of divalent Yb or closes it.", "r²SCAN can give a metal moments that are too large, or that the real one lacks, and can choose the wrong order."], "caution": "The crystal's structure or ground state is in some doubt; see the notes after the results.", "values": {"filled_shells": {"Yb 5d": {"electrons_per_atom": 0.8, "centre_eV": -6.98, "lower_mark_eV": -8.7, "upper_mark_eV": -5.0}, "Yb 4f": {"electrons_per_atom": 13.4, "centre_eV": -1.19, "lower_mark_eV": -1.7, "upper_mark_eV": -0.6}, "Nb 4d": {"electrons_per_atom": 2.4, "centre_eV": -7.11, "lower_mark_eV": -9.0, "upper_mark_eV": -0.1}, "F 2p": {"electrons_per_atom": 5.5, "centre_eV": -6.72, "lower_mark_eV": -8.4, "upper_mark_eV": -5.4}}, "states_at_the_fermi_level_per_eV_per_atom": 0.81, "mean_states_per_eV_per_atom_in_ranges_from_the_fermi_level": {"−1.5 to 0 eV": 0.96, "−0.3 to 0 eV": 0.37, "0 to 0.3 eV": 0.37, "0 to 1.5 eV": 0.44}, "shares_at_the_fermi_level_percent": {"Yb 4f": 52, "Nb 4d": 35, "F 2p": 10, "Yb 5d": 1, "the rest": 2}, "states_at_the_fermi_level_per_eV_per_atom_of_its_element": {"Yb 5d": 0.065, "Yb 4f": 3.76, "Nb 4d": 2.57, "F 2p": 0.11}}, "structure": {"cell": {"a": 5.98, "b": 5.745, "c": 8.288, "beta": 104.25}, "sites": [["Yb", "2e", 0.1451, 0.25, 0.1898], ["Nb", "2e", 0.3205, 0.25, 0.7251], ["F", "2a", 0, 0, 0], ["F", "2e", 0.2769, 0.25, 0.4871], ["F", "2e", 0.3739, 0.25, 0.9611], ["F", "4f", 0.0865, 0.4959, 0.7011], ["F", "4f", 0.4413, 0.5091, 0.2588]], "relaxed_in": "r²SCAN", "starting_structure": "a guess, made by putting other elements into another crystal's structure, and relaxing or resizing it with learned potentials"}, "ground_state": {"method": "r²SCAN", "program": "our DFT code", "energy_above_hull_meV_per_atom": 0, "magnetic_order": "antiferromagnetic", "kind_of_order_is_decided_in_this_method": false}, "notes_on_the_results": {"notes": ["Within 1.5 eV of the Fermi level the density of states, per eV and atom and averaged over about 0.1 eV, is highest (4.08) at −1.35 eV. It stays above half of that from −1.43 to −1.23 eV. Unaveraged, it is under 0.002, as in a gap or a very light band, from about −0.62 to −0.17 eV.", "The remaining notes are on the crystal's structure and ground state.", "Learned potentials relaxed some other structures of this formula and put them higher, and DFT didn't calculate them, so one may still be lower.", "With an open 4f shell on Yb, the crystal may really have a gap: in our tests r²SCAN left none in NaYbS₂, to which HSE06 gave 2.2 eV.", "Spin–orbit coupling takes the ground state's density of states at the Fermi level from 0.81 to 1.00 per eV per atom. So large a change may come from a sharp peak, and is then unreliable."]}, "run_times": {"this_property": ["Our DFT code, r²SCAN single point with density of states, with its SCF unconverged (36 atoms, 108 k-points, 528-point k-mesh for the density of states, spin-polarised): 19 min on 16 vCPUs (Intel Xeon).", "Our DFT code, r²SCAN single point with density of states (36 atoms, 108 k-points, 528-point k-mesh for the density of states, spin-polarised): 35 min on 32 vCPUs (Intel Xeon).", "Together these used 24 vCPU-hours."]}}